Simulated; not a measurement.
{"formula": "ZrS2", "space_group": "P-3m1", "property": "an insulator's gap by self-consistent GW, with excitons in the screening", "method": {"name": "QSGW with the vertex, starting from the crystal as relaxed in r²SCAN+rVV10", "program": "VASP 6.6.1; our DFT code", "as_run": ["QSGW with the vertex, by VASP on top of our DFT code's G₀W₀, on the structure that r²SCAN+rVV10 relaxed in our DFT code, without spin–orbit coupling or phonons. Starting from HSE06, the levels and orbitals are iterated in both G and the screening, first plainly and then with the attraction between electrons and holes in the screening."], "by_quantity": ["band gap, least direct gap: QSGW with the vertex"], "in_general": "Quasiparticle self-consistent GW, with a vertex that adds the attraction between electrons and holes to its screening, and so removes most of plain QSGW's excess. A like method missed measured gaps by 0.3 eV on average over 101 crystals (Großmann and colleagues, 2025). Spin–orbit coupling and phonons, which both narrow gaps, are left out. Our DFT code calculates the first step and VASP the further cycles. Our own scripts extrapolate the first step in plane waves and k-points, add the cycles' change, corrected for their coarse mesh, and interpolate onto denser bands.", "caveats": ["The vertex's step is from 32 k-points, with 8 filled bands and 39 empty ones. The numerical error is about ±0.11 eV, its largest part from the vertex's bands and cycles."]}, "notes": ["QSGW with the vertex, by VASP on top of our DFT code's G₀W₀, on the structure that r²SCAN+rVV10 relaxed in our DFT code, without spin–orbit coupling or phonons. Starting from HSE06, the levels and orbitals are iterated in both G and the screening, first plainly and then with the attraction between electrons and holes in the screening.", "The attraction between electrons and holes makes the electrons screen more strongly, and that is what narrows the gap."], "structure": {"cell": {"a": 3.674, "c": 5.86}, "sites": [["Zr", "1a", 0, 0, 0], ["S", "2d", "1/3", "2/3", 0.2462]], "relaxed_in": "r²SCAN+rVV10", "starting_structure": "a calculated one from the Materials Project"}, "values": {"band_gap_by_QSGW_with_the_vertex_in_eV": 1.95, "least_direct_gap_by_QSGW_with_the_vertex_in_eV": 2.61}, "notes_on_the_results": {"notes": ["Band gap by QSGW with the vertex: 1.95 eV, indirect, from Γ to L. The least direct gap is 2.61 eV, at Γ.", "Between the two edge states HSE06 gives a gap of 1.68 eV, one step of GW from it gives 2.09, QSGW gives 2.19 and QSGW with the vertex gives 1.95."], "on_the_method": {"uncertainty_of_the_calculation": {"band gap": "0.11 eV"}}}, "run_times": {"this_calculation": ["Our DFT code, G₀W₀@HSE06 quasiparticle energies with their ground state (3 atoms, 144 k-points, 168 bands, 100 eV screening cutoff): 3.0 min on 4 vCPUs (Intel Xeon).", "Our DFT code, G₀W₀@HSE06 quasiparticle energies with their ground state (3 atoms, 240 k-points, 168 bands, 100 eV screening cutoff): 2.2 min on 16 vCPUs (AMD EPYC).", "Our DFT code, G₀W₀@r²SCAN quasiparticle energies with their ground state, 4 runs (3 atoms, 9 k-points): from 5 s (168 bands, 100 eV screening cutoff) to 2.9 min (1,257 bands, 400 eV screening cutoff) on 4 vCPUs (Intel Xeon), summing to 3.9 min.", "Our DFT code, r²SCAN+rVV10 single point with band energies, 2 runs (3 atoms, 144 k-points): 2 s (bands at 5 k-points) and 3 s (bands at 48 k-points) on 4 vCPUs (AMD EPYC)."]}}